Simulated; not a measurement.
{"material": "amorphous Ga₀.₈In₀.₂O₁.₂₉N₀.₁₄ on 4H-SiC", "family": "amorphous insulators on GaN and silicon carbide", "design": {"channel": "4H-SiC", "host": "Ga", "guest": "In", "share": 0.2, "nitrogen": 0.1}, "what": "one periodic stack of amorphous Ga₀.₈In₀.₂O₁.₂₉N₀.₁₄ and 4H-SiC(0001), with two interfaces", "formula": "Ga40In10C120H24N8O75Si120", "method": "Quenched from the melt with the learned potential PET-MAD, and partly relaxed in r²SCAN with the channel's inner planes held. The barriers use this stack's line-up, HSE06 edges for the channel, and dielectric-dependent PBE0 edges for the vibrating glass. The channel is two mirrored halves, whose backs are capped with hydrogen and face each other across a gap.", "check_against_measurements": {"summary": "Barriers for holes were compared with 18 photoemission values from three groups, mostly of simple oxides on GaN. A change of insulator within one group's values was 0.63 eV off, against 1.03 eV for predicting no change, but among the metal oxides alone it was hardly better than predicting no change. Barriers for electrons failed the same check (1.6 eV off, no better than no change), and oxynitrides, the interface's own dipole and the other properties are unchecked.", "properties": {"barrier for holes": {"bar": "missed, with an error in a change of 0.63 eV, where 0.5 was allowed and predicting no change gives 1.03", "least_change_taken_as_resolved": "0.65 eV"}}, "failed": {"barrier for electrons": "an error in a change of 1.63 eV, against a bar of 0.50 and 1.60 for predicting no change"}}, "known_limit": "Against 12 measured cases on GaN and SiC, ten of this method's conduction edges were within about 0.8 eV, as often high as low. MgO's was about 3 eV too low, and that of an oxide of Al and Ti 1.5 eV too high. So a change in the barrier for electrons between insulators was no better than predicting none.", "caveats": ["By our own rule, a cell is partly crystallised if its cations' strongest Bragg peak is over half a perfect crystal's. Glassy ones have 0.15 to 0.4 of it, and some lie between.", "The hybrid's gaps of these glasses can miss those of real films by about 2 eV either way. Silica's is 9.9 eV against a measured 8.9 (Afanas'ev and Stesmans, 2000), and MgO's barriers on GaN are 2.3 eV for holes and 0.1 for electrons, against a measured 1.2 and 2.8 (Supardan and colleagues, 2019)."], "quench_ps": 14.1, "partly_crystallised": false, "strongest_bragg_peak_of_the_cations": 0.214, "barriers_ev": {"electrons": -2.022, "holes": 2.483}, "r2scan_gap_at_one_k_point_ev": 0.955, "largest_force_left_ev_angstrom": 0.093, "structure_from_learned_potential": {"lattice_angstrom": [[9.228, 5.328, 0.0], [-9.228, 5.328, 0.0], [0.0, 0.0, 45.954]], "sites_fractional": [["Si", 0.9992, 0.499, 0.5976], ["Si", 0.1653, 0.8358, 0.5966], ["Si", 0.9976, 0.0015, 0.5968], ["Si", 0.1658, 0.3352, 0.5972], ["Si", 0.3328, 0.6683, 0.5963], ["Si", 0.3339, 0.1691, 0.5964], ["Si", 0.5017, 0.5042, 0.5973], ["Si", 0.6654, 0.8349, 0.5964], ["Si", 0.4987, 0.0017, 0.5973], ["Si", 0.6646, 0.3339, 0.5966], ["Si", 0.8326, 0.6704, 0.5968], ["Si", 0.8324, 0.1686, 0.5955], ["C", 0.1645, 0.6682, 0.5832], ["C", 0.333, 0.0011, 0.583], ["C", 0.1659, 0.1672, 0.5834], ["C", 0.333, 0.5012, 0.5829], ["C", 0.5002, 0.8367, 0.5829], ["C", 0.4993, 0.335, 0.5826], ["C", 0.6674, 0.6704, 0.5824], ["C", 0.8326, 0.0019, 0.5826], ["C", 0.6652, 0.1675, 0.5828], ["C", 0.8325, 0.502, 0.5838], ["C", 0.9994, 0.8356, 0.5828], ["C", 0.999, 0.334, 0.5824], ["Si", 0.1659, 0.6667, 0.5421], ["Si", 0.3334, 0.0, 0.5418], ["Si", 0.1665, 0.1668, 0.5421], ["Si", 0.3332, 0.5, 0.5421], ["Si", 0.5001, 0.834, 0.5419], ["Si", 0.4998, 0.3337, 0.5418], ["Si", 0.6666, 0.6672, 0.5418], ["Si", 0.8333, 0.0002, 0.5416], ["Si", 0.6662, 0.1666, 0.5417], ["Si", 0.8331, 0.5004, 0.5422], ["Si", 0.9998, 0.8337, 0.5418], ["Si", 1.0, 0.3336, 0.5417], ["C", 0.1667, 0.5, 0.528], ["C", 0.3333, 0.8333, 0.528], ["C", 0.1667, 1.0, 0.528], ["C", 0.3333, 0.3333, 0.528], ["C", 0.5, 0.6667, 0.528], ["C", 0.5, 0.1667, 0.528], ["C", 0.6667, 0.5, 0.528], ["C", 0.8333, 0.8333, 0.528], ["C", 0.6667, 1.0, 0.528], ["C", 0.8333, 0.3333, 0.528], ["C", 0.0, 0.6667, 0.528], ["C", 0.0, 0.1667, 0.528], ["Si", 0.1667, 0.5, 0.4868], ["Si", 0.3333, 0.8333, 0.4868], ["Si", 0.1667, 1.0, 0.4868], ["Si", 0.3333, 0.3333, 0.4868], ["Si", 0.5, 0.6667, 0.4868], ["Si", 0.5, 0.1667, 0.4868], ["Si", 0.6667, 0.5, 0.4868], ["Si", 0.8333, 0.8333, 0.4868], ["Si", 0.6667, 1.0, 0.4868], ["Si", 0.8333, 0.3333, 0.4868], ["Si", 0.0, 0.6667, 0.4868], ["Si", 0.0, 0.1667, 0.4868], ["C", 0.1667, 0.6667, 0.473], ["C", 0.3333, 0.0, 0.473], ["C", 0.1667, 0.1667, 0.473], ["C", 0.3333, 0.5, 0.473], ["C", 0.5, 0.8333, 0.473], ["C", 0.5, 0.3333, 0.473], ["C", 0.6667, 0.6667, 0.473], ["C", 0.8333, 0.0, 0.473], ["C", 0.6667, 0.1667, 0.473], ["C", 0.8333, 0.5, 0.473], ["C", 0.0, 0.8333, 0.473], ["C", 0.0, 0.3333, 0.473], ["Si", 0.1667, 0.6667, 0.432], ["Si", 0.3333, 0.0, 0.432], ["Si", 0.1667, 0.1667, 0.432], ["Si", 0.3333, 0.5, 0.432], ["Si", 0.5, 0.8333, 0.432], ["Si", 0.5, 0.3333, 0.432], ["Si", 0.6667, 0.6667, 0.432], ["Si", 0.8333, 0.0, 0.432], ["Si", 0.6667, 0.1667, 0.432], ["Si", 0.8333, 0.5, 0.432], ["Si", 0.0, 0.8333, 0.432], ["Si", 0.0, 0.3333, 0.432], ["C", 1.0, 0.5, 0.4184], ["C", 0.1667, 0.8333, 0.4184], ["C", 0.0, 0.0, 0.4184], ["C", 0.1667, 0.3333, 0.4184], ["C", 0.3333, 0.6667, 0.4184], ["C", 0.3333, 0.1667, 0.4184], ["C", 0.5, 0.5, 0.4184], ["C", 0.6667, 0.8333, 0.4184], ["C", 0.5, 1.0, 0.4184], ["C", 0.6667, 0.3333, 0.4184], ["C", 0.8333, 0.6667, 0.4184], ["C", 0.8333, 0.1667, 0.4184], ["Si", 1.0, 0.5, 0.3772], ["Si", 0.1667, 0.8333, 0.3772], ["Si", 0.0, 0.0, 0.3772], ["Si", 0.1667, 0.3333, 0.3772], ["Si", 0.3333, 0.6667, 0.3772], ["Si", 0.3333, 0.1667, 0.3772], ["Si", 0.5, 0.5, 0.3772], ["Si", 0.6667, 0.8333, 0.3772], ["Si", 0.5, 1.0, 0.3772], ["Si", 0.6667, 0.3333, 0.3772], ["Si", 0.8333, 0.6667, 0.3772], ["Si", 0.8333, 0.1667, 0.3772], ["C", 0.1667, 0.6667, 0.3635], ["C", 0.3333, 0.0, 0.3635], ["C", 0.1667, 0.1667, 0.3635], ["C", 0.3333, 0.5, 0.3635], ["C", 0.5, 0.8333, 0.3635], ["C", 0.5, 0.3333, 0.3635], ["C", 0.6667, 0.6667, 0.3635], ["C", 0.8333, 0.0, 0.3635], ["C", 0.6667, 0.1667, 0.3635], ["C", 0.8333, 0.5, 0.3635], ["C", 0.0, 0.8333, 0.3635], ["C", 0.0, 0.3333, 0.3635], ["H", 0.1667, 0.6667, 0.3402], ["H", 0.3333, 0.0, 0.3402], ["H", 0.1667, 0.1667, 0.3402], ["H", 0.3333, 0.5, 0.3402], ["H", 0.5, 0.8333, 0.3402], ["H", 0.5, 0.3333, 0.3402], ["H", 0.6667, 0.6667, 0.3402], ["H", 0.8333, 0.0, 0.3402], ["H", 0.6667, 0.1667, 0.3402], ["H", 0.8333, 0.5, 0.3402], ["H", 0.0, 0.8333, 0.3402], ["H", 0.0, 0.3333, 0.3402], ["Si", 0.0002, 0.5008, 0.0017], ["Si", 0.1673, 0.8354, 0.9989], ["Si", 0.0021, 0.0053, 0.9994], ["Si", 0.168, 0.3389, 0.0006], ["Si", 0.3349, 0.669, 0.0], ["Si", 0.3348, 0.1723, 0.9997], ["Si", 0.5039, 0.5041, 0.0011], ["Si", 0.6699, 0.8372, 0.999], ["Si", 0.5014, 0.0042, 0.0003], ["Si", 0.6625, 0.3326, 0.0011], ["Si", 0.834, 0.6752, 0.9979], ["Si", 0.8321, 0.1705, 0.9994], ["C", 0.1683, 0.6687, 0.0137], ["C", 0.3343, 0.0041, 0.0128], ["C", 0.1689, 0.1713, 0.0133], ["C", 0.3353, 0.504, 0.014], ["C", 0.5018, 0.8368, 0.0128], ["C", 0.4992, 0.3353, 0.0147], ["C", 0.6696, 0.6724, 0.0136], ["C", 0.8338, 0.0034, 0.0131], ["C", 0.6661, 0.1682, 0.0144], ["C", 0.8318, 0.5043, 0.0127], ["C", 0.0011, 0.8372, 0.013], ["C", 0.0001, 0.3348, 0.0146], ["Si", 0.1671, 0.667, 0.0547], ["Si", 0.3334, 0.0009, 0.0544], ["Si", 0.167, 0.1672, 0.0545], ["Si", 0.3334, 0.5007, 0.0549], ["Si", 0.5006, 0.834, 0.0545], ["Si", 0.4996, 0.3333, 0.0552], ["Si", 0.668, 0.6682, 0.0546], ["Si", 0.8333, 0.0004, 0.0543], ["Si", 0.6666, 0.1666, 0.055], ["Si", 0.8329, 0.5013, 0.0544], ["Si", 0.9999, 0.8338, 0.0542], ["Si", 0.9999, 0.3332, 0.055], ["C", 0.1667, 0.5, 0.0684], ["C", 0.3333, 0.8333, 0.0684], ["C", 0.1667, 1.0, 0.0684], ["C", 0.3333, 0.3333, 0.0684], ["C", 0.5, 0.6667, 0.0684], ["C", 0.5, 0.1667, 0.0684], ["C", 0.6667, 0.5, 0.0684], ["C", 0.8333, 0.8333, 0.0684], ["C", 0.6667, 1.0, 0.0684], ["C", 0.8333, 0.3333, 0.0684], ["C", 0.0, 0.6667, 0.0684], ["C", 0.0, 0.1667, 0.0684], ["Si", 0.1667, 0.5, 0.1096], ["Si", 0.3333, 0.8333, 0.1096], ["Si", 0.1667, 1.0, 0.1096], ["Si", 0.3333, 0.3333, 0.1096], ["Si", 0.5, 0.6667, 0.1096], ["Si", 0.5, 0.1667, 0.1096], ["Si", 0.6667, 0.5, 0.1096], ["Si", 0.8333, 0.8333, 0.1096], ["Si", 0.6667, 1.0, 0.1096], ["Si", 0.8333, 0.3333, 0.1096], ["Si", 0.0, 0.6667, 0.1096], ["Si", 0.0, 0.1667, 0.1096], ["C", 0.1667, 0.6667, 0.1233], ["C", 0.3333, 0.0, 0.1233], ["C", 0.1667, 0.1667, 0.1233], ["C", 0.3333, 0.5, 0.1233], ["C", 0.5, 0.8333, 0.1233], ["C", 0.5, 0.3333, 0.1233], ["C", 0.6667, 0.6667, 0.1233], ["C", 0.8333, 0.0, 0.1233], ["C", 0.6667, 0.1667, 0.1233], ["C", 0.8333, 0.5, 0.1233], ["C", 0.0, 0.8333, 0.1233], ["C", 0.0, 0.3333, 0.1233], ["Si", 0.1667, 0.6667, 0.1644], ["Si", 0.3333, 0.0, 0.1644], ["Si", 0.1667, 0.1667, 0.1644], ["Si", 0.3333, 0.5, 0.1644], ["Si", 0.5, 0.8333, 0.1644], ["Si", 0.5, 0.3333, 0.1644], ["Si", 0.6667, 0.6667, 0.1644], ["Si", 0.8333, 0.0, 0.1644], ["Si", 0.6667, 0.1667, 0.1644], ["Si", 0.8333, 0.5, 0.1644], ["Si", 0.0, 0.8333, 0.1644], ["Si", 0.0, 0.3333, 0.1644], ["C", 1.0, 0.5, 0.178], ["C", 0.1667, 0.8333, 0.178], ["C", 0.0, 0.0, 0.178], ["C", 0.1667, 0.3333, 0.178], ["C", 0.3333, 0.6667, 0.178], ["C", 0.3333, 0.1667, 0.178], ["C", 0.5, 0.5, 0.178], ["C", 0.6667, 0.8333, 0.178], ["C", 0.5, 1.0, 0.178], ["C", 0.6667, 0.3333, 0.178], ["C", 0.8333, 0.6667, 0.178], ["C", 0.8333, 0.1667, 0.178], ["Si", 1.0, 0.5, 0.2192], ["Si", 0.1667, 0.8333, 0.2192], ["Si", 0.0, 0.0, 0.2192], ["Si", 0.1667, 0.3333, 0.2192], ["Si", 0.3333, 0.6667, 0.2192], ["Si", 0.3333, 0.1667, 0.2192], ["Si", 0.5, 0.5, 0.2192], ["Si", 0.6667, 0.8333, 0.2192], ["Si", 0.5, 1.0, 0.2192], ["Si", 0.6667, 0.3333, 0.2192], ["Si", 0.8333, 0.6667, 0.2192], ["Si", 0.8333, 0.1667, 0.2192], ["C", 0.1667, 0.6667, 0.2329], ["C", 0.3333, 0.0, 0.2329], ["C", 0.1667, 0.1667, 0.2329], ["C", 0.3333, 0.5, 0.2329], ["C", 0.5, 0.8333, 0.2329], ["C", 0.5, 0.3333, 0.2329], ["C", 0.6667, 0.6667, 0.2329], ["C", 0.8333, 0.0, 0.2329], ["C", 0.6667, 0.1667, 0.2329], ["C", 0.8333, 0.5, 0.2329], ["C", 0.0, 0.8333, 0.2329], ["C", 0.0, 0.3333, 0.2329], ["H", 0.1667, 0.6667, 0.2562], ["H", 0.3333, 0.0, 0.2562], ["H", 0.1667, 0.1667, 0.2562], ["H", 0.3333, 0.5, 0.2562], ["H", 0.5, 0.8333, 0.2562], ["H", 0.5, 0.3333, 0.2562], ["H", 0.6667, 0.6667, 0.2562], ["H", 0.8333, 0.0, 0.2562], ["H", 0.6667, 0.1667, 0.2562], ["H", 0.8333, 0.5, 0.2562], ["H", 0.0, 0.8333, 0.2562], ["H", 0.0, 0.3333, 0.2562], ["Ga", 0.1318, 0.4961, 0.7213], ["Ga", 0.2841, 0.8759, 0.8238], ["Ga", 0.6922, 0.7465, 0.7898], ["O", 0.2758, 0.7384, 0.7933], ["O", 0.1493, 0.9917, 0.6788], ["O", 0.3467, 0.3304, 0.6832], ["O", 0.3066, 0.4148, 0.8059], ["O", 0.6386, 0.6968, 0.8302], ["O", 0.3904, 0.0831, 0.7523], ["O", 0.3459, 0.6731, 0.9636], ["N", 0.8302, 0.1807, 0.9625], ["N", 0.5198, 0.5097, 0.6335], ["O", 0.93, 0.5117, 0.796], ["Ga", 0.9658, 0.1482, 0.9432], ["Ga", 0.5015, 0.3488, 0.6535], ["Ga", 0.7646, 0.3045, 0.8528], ["Ga", 0.7469, 0.7873, 0.8626], ["O", 0.4063, 0.0765, 0.8162], ["O", 0.994, 0.1907, 0.6805], ["O", 0.8496, 0.941, 0.796], ["Ga", 0.0868, 0.9045, 0.8803], ["O", 0.9666, 0.3439, 0.7324], ["Ga", 0.0035, 0.4463, 0.8953], ["In", 0.3972, 0.1625, 0.8781], ["Ga", 0.5088, 0.8397, 0.9454], ["O", 0.6496, 0.3119, 0.9656], ["O", 0.7585, 0.9729, 0.8624], ["O", 0.6306, 0.02, 0.7819], ["Ga", 0.2959, 0.7976, 0.8974], ["O", 0.5041, 0.7049, 0.7833], ["O", 0.3075, 0.8715, 0.6861], ["O", 0.3493, 0.1865, 0.9632], ["O", 0.214, 0.8427, 0.8639], ["O", 0.6538, 0.318, 0.6324], ["Ga", 0.2918, 0.3814, 0.8489], ["Ga", 0.5335, 0.0291, 0.7482], ["Ga", 0.4112, 0.4885, 0.709], ["O", 0.1528, 0.3267, 0.6322], ["O", 0.1811, 0.1349, 0.7883], ["O", 0.5173, 0.5071, 0.9665], ["O", 0.9517, 0.2436, 0.7859], ["Ga", 0.8259, 0.504, 0.6922], ["N", 0.6785, 0.6667, 0.8981], ["O", 0.6648, 0.835, 0.9625], ["O", 0.7185, 0.2615, 0.814], ["O", 0.8216, 0.1601, 0.632], ["Ga", 0.7729, 0.5177, 0.8146], ["O", 0.6744, 0.2048, 0.7342], ["O", 0.6716, 0.8378, 0.6323], ["O", 0.7006, 0.0402, 0.6813], ["O", 0.9953, 0.4929, 0.966], ["Ga", 0.8233, 0.0014, 0.6545], ["Ga", 0.6655, 0.6621, 0.6555], ["O", 0.1636, 0.8555, 0.6325], ["N", 0.4877, 0.8189, 0.9041], ["O", 0.079, 0.8607, 0.7424], ["O", 0.8266, 0.5134, 0.7351], ["O", 0.1705, 0.8311, 0.9643], ["O", 0.8402, 0.6881, 0.6328], ["O", 0.5114, 0.6671, 0.6892], ["O", 0.106, 0.227, 0.8407], ["O", 0.3067, 0.5297, 0.7369], ["Ga", 0.8225, 0.063, 0.773], ["O", 0.621, 0.4346, 0.7869], ["O", 0.8293, 0.3331, 0.6804], ["O", 0.7534, 0.4745, 0.8547], ["O", 0.9324, 0.3202, 0.8647], ["O", 0.4783, 0.8931, 0.8382], ["In", 0.4114, 0.2742, 0.8017], ["Ga", 0.8169, 0.3354, 0.9467], ["Ga", 0.4755, 0.6269, 0.8937], ["In", 0.0153, 0.6679, 0.9383], ["O", 0.9757, 0.7964, 0.9103], ["O", 0.4861, 0.8533, 0.7326], ["Ga", 0.3246, 0.008, 0.6555], ["In", 0.3553, 0.7165, 0.6722], ["In", 0.6801, 0.8421, 0.7143], ["O", 0.6013, 0.1426, 0.8688], ["O", 0.343, 0.1711, 0.6325], ["N", 0.1598, 0.6142, 0.9131], ["N", 0.5174, 0.3075, 0.9131], ["O", 0.4996, 0.9992, 0.9633], ["O", 0.4987, 0.4211, 0.7348], ["O", 0.8781, 0.0006, 0.915], ["O", 0.8217, 0.0405, 0.7338], ["O", 0.3335, 0.6741, 0.6307], ["O", 0.0454, 0.3053, 0.9146], ["Ga", 0.1382, 0.805, 0.7084], ["O", 0.8096, 0.8377, 0.6779], ["O", 0.167, 0.675, 0.7358], ["Ga", 0.6795, 0.5372, 0.7494], ["In", 0.444, 0.2256, 0.7162], ["O", 0.4949, 0.1763, 0.6767], ["Ga", 0.1915, 0.0457, 0.7549], ["Ga", 0.3675, 0.7058, 0.7586], ["O", 0.8439, 0.6997, 0.7973], ["Ga", 0.1175, 0.2643, 0.8007], ["N", 0.8461, 0.4558, 0.9143], ["Ga", 0.4244, 0.3719, 0.9391], ["Ga", 0.2102, 0.4949, 0.9374], ["Ga", 0.4658, 0.1346, 0.9395], ["Ga", 0.993, 0.8354, 0.656], ["O", 0.2161, 0.173, 0.7262], ["O", 0.983, 0.6911, 0.6846], ["O", 0.6586, 0.5011, 0.6812], ["O", 0.9958, 0.4858, 0.6326], ["Ga", 0.5766, 0.0716, 0.8163], ["O", 0.0011, 0.0159, 0.9642], ["O", 0.9798, 0.9911, 0.6329], ["In", 0.9784, 0.1373, 0.8775], ["O", 0.8391, 0.6917, 0.9618], ["In", 0.8307, 0.3468, 0.7661], ["In", 0.0607, 0.7006, 0.7734], ["Ga", 0.8242, 0.8132, 0.9298], ["Ga", 0.6956, 0.483, 0.8975], ["Ga", 0.6651, 0.1741, 0.6563], ["O", 0.4946, 0.012, 0.6338], ["O", 0.4232, 0.3152, 0.8469], ["Ga", 0.0399, 0.3709, 0.6555], ["O", 0.3572, 0.4779, 0.9195], ["N", 0.3402, 0.5623, 0.8631], ["Ga", 0.5913, 0.9641, 0.8748], ["O", 0.3608, 0.9949, 0.9104], ["O", 0.1722, 0.5102, 0.6828], ["O", 0.1285, 0.8697, 0.8043], ["O", 0.9434, 0.8697, 0.8523], ["O", 0.1702, 0.3449, 0.9649], ["Ga", 0.1535, 0.1667, 0.6879], ["In", 0.4202, 0.6683, 0.8241], ["Ga", 0.8351, 0.1922, 0.7078], ["O", 0.7082, 0.7212, 0.7484], ["O", 0.1732, 0.0989, 0.8848], ["Ga", 0.974, 0.888, 0.8128]]}, "structure_after_r2scan": {"lattice_angstrom": [[9.228, 5.328, 0.0], [-9.228, 5.328, 0.0], [0.0, 0.0, 45.954]], "sites_fractional": [["Si", 0.9986, 0.4968, 0.5971], ["Si", 0.165, 0.8322, 0.5958], ["Si", 0.9975, 0.9977, 0.5965], ["Si", 0.1637, 0.3317, 0.5973], ["Si", 0.3322, 0.6651, 0.5961], ["Si", 0.3331, 0.1651, 0.5963], ["Si", 0.5006, 0.4997, 0.5972], ["Si", 0.665, 0.8311, 0.5962], ["Si", 0.498, 0.9976, 0.5964], ["Si", 0.6649, 0.3299, 0.5963], ["Si", 0.8326, 0.6665, 0.5961], ["Si", 0.832, 0.165, 0.5951], ["C", 0.1643, 0.6654, 0.583], ["C", 0.3325, 0.9981, 0.5828], ["C", 0.1655, 0.1646, 0.5837], ["C", 0.332, 0.4977, 0.5832], ["C", 0.4998, 0.8329, 0.5828], ["C", 0.4989, 0.3314, 0.5828], ["C", 0.6664, 0.6665, 0.5826], ["C", 0.8324, 0.9987, 0.5827], ["C", 0.6651, 0.1641, 0.5826], ["C", 0.8317, 0.4987, 0.5836], ["C", 0.999, 0.8325, 0.5826], ["C", 0.9981, 0.3313, 0.5824], ["Si", 0.166, 0.6662, 0.5418], ["Si", 0.3333, 0.9996, 0.5416], ["Si", 0.1665, 0.1664, 0.542], ["Si", 0.333, 0.4992, 0.5421], ["Si", 0.5001, 0.8334, 0.5417], ["Si", 0.4996, 0.3332, 0.5418], ["Si", 0.6664, 0.6665, 0.5417], ["Si", 0.8333, 0.9997, 0.5415], ["Si", 0.6662, 0.1661, 0.5415], ["Si", 0.8329, 0.4997, 0.542], ["Si", 0.9997, 0.8332, 0.5415], ["Si", 0.9999, 0.3332, 0.5416], ["C", 0.1667, 0.5, 0.528], ["C", 0.3333, 0.8333, 0.528], ["C", 0.1667, 1.0, 0.528], ["C", 0.3333, 0.3333, 0.528], ["C", 0.5, 0.6667, 0.528], ["C", 0.5, 0.1667, 0.528], ["C", 0.6667, 0.5, 0.528], ["C", 0.8333, 0.8333, 0.528], ["C", 0.6667, 1.0, 0.528], ["C", 0.8333, 0.3333, 0.528], ["C", 0.0, 0.6667, 0.528], ["C", 0.0, 0.1667, 0.528], ["Si", 0.1667, 0.5, 0.4868], ["Si", 0.3333, 0.8333, 0.4868], ["Si", 0.1667, 1.0, 0.4868], ["Si", 0.3333, 0.3333, 0.4868], ["Si", 0.5, 0.6667, 0.4868], ["Si", 0.5, 0.1667, 0.4868], ["Si", 0.6667, 0.5, 0.4868], ["Si", 0.8333, 0.8333, 0.4868], ["Si", 0.6667, 1.0, 0.4868], ["Si", 0.8333, 0.3333, 0.4868], ["Si", 0.0, 0.6667, 0.4868], ["Si", 0.0, 0.1667, 0.4868], ["C", 0.1667, 0.6667, 0.473], ["C", 0.3333, 0.0, 0.473], ["C", 0.1667, 0.1667, 0.473], ["C", 0.3333, 0.5, 0.473], ["C", 0.5, 0.8333, 0.473], ["C", 0.5, 0.3333, 0.473], ["C", 0.6667, 0.6667, 0.473], ["C", 0.8333, 0.0, 0.473], ["C", 0.6667, 0.1667, 0.473], ["C", 0.8333, 0.5, 0.473], ["C", 0.0, 0.8333, 0.473], ["C", 0.0, 0.3333, 0.473], ["Si", 0.1667, 0.6667, 0.432], ["Si", 0.3333, 0.0, 0.432], ["Si", 0.1667, 0.1667, 0.432], ["Si", 0.3333, 0.5, 0.432], ["Si", 0.5, 0.8333, 0.432], ["Si", 0.5, 0.3333, 0.432], ["Si", 0.6667, 0.6667, 0.432], ["Si", 0.8333, 0.0, 0.432], ["Si", 0.6667, 0.1667, 0.432], ["Si", 0.8333, 0.5, 0.432], ["Si", 0.0, 0.8333, 0.432], ["Si", 0.0, 0.3333, 0.432], ["C", 1.0, 0.5, 0.4184], ["C", 0.1667, 0.8333, 0.4184], ["C", 0.0, 0.0, 0.4184], ["C", 0.1667, 0.3333, 0.4184], ["C", 0.3333, 0.6667, 0.4184], ["C", 0.3333, 0.1667, 0.4184], ["C", 0.5, 0.5, 0.4184], ["C", 0.6667, 0.8333, 0.4184], ["C", 0.5, 1.0, 0.4184], ["C", 0.6667, 0.3333, 0.4184], ["C", 0.8333, 0.6667, 0.4184], ["C", 0.8333, 0.1667, 0.4184], ["Si", 1.0, 0.5, 0.3772], ["Si", 0.1667, 0.8333, 0.3772], ["Si", 0.0, 0.0, 0.3772], ["Si", 0.1667, 0.3333, 0.3772], ["Si", 0.3333, 0.6667, 0.3772], ["Si", 0.3333, 0.1667, 0.3772], ["Si", 0.5, 0.5, 0.3772], ["Si", 0.6667, 0.8333, 0.3772], ["Si", 0.5, 1.0, 0.3772], ["Si", 0.6667, 0.3333, 0.3772], ["Si", 0.8333, 0.6667, 0.3772], ["Si", 0.8333, 0.1667, 0.3772], ["C", 0.1667, 0.6667, 0.3635], ["C", 0.3333, 0.0, 0.3635], ["C", 0.1667, 0.1667, 0.3635], ["C", 0.3333, 0.5, 0.3635], ["C", 0.5, 0.8333, 0.3635], ["C", 0.5, 0.3333, 0.3635], ["C", 0.6667, 0.6667, 0.3635], ["C", 0.8333, 0.0, 0.3635], ["C", 0.6667, 0.1667, 0.3635], ["C", 0.8333, 0.5, 0.3635], ["C", 0.0, 0.8333, 0.3635], ["C", 0.0, 0.3333, 0.3635], ["H", 0.1667, 0.6667, 0.3402], ["H", 0.3333, 0.0, 0.3402], ["H", 0.1667, 0.1667, 0.3402], ["H", 0.3333, 0.5, 0.3402], ["H", 0.5, 0.8333, 0.3402], ["H", 0.5, 0.3333, 0.3402], ["H", 0.6667, 0.6667, 0.3402], ["H", 0.8333, 0.0, 0.3402], ["H", 0.6667, 0.1667, 0.3402], ["H", 0.8333, 0.5, 0.3402], ["H", 0.0, 0.8333, 0.3402], ["H", 0.0, 0.3333, 0.3402], ["Si", 0.9991, 0.4974, 0.002], ["Si", 0.1669, 0.8323, 0.9987], ["Si", 0.002, 0.0025, 0.9993], ["Si", 0.1679, 0.3369, 0.0006], ["Si", 0.335, 0.6666, 0.0004], ["Si", 0.3342, 0.169, 0.9999], ["Si", 0.5035, 0.5012, 0.0008], ["Si", 0.6697, 0.8339, 0.9992], ["Si", 0.5014, 0.0013, 0.0004], ["Si", 0.6626, 0.3306, 0.0012], ["Si", 0.8341, 0.6715, 0.998], ["Si", 0.8321, 0.1666, 0.9993], ["C", 0.1678, 0.6662, 0.0135], ["C", 0.3339, 0.001, 0.0126], ["C", 0.1685, 0.1691, 0.0131], ["C", 0.3357, 0.5019, 0.0139], ["C", 0.5019, 0.8346, 0.0128], ["C", 0.499, 0.333, 0.0145], ["C", 0.6693, 0.6693, 0.0133], ["C", 0.8338, 0.0004, 0.0131], ["C", 0.6662, 0.1659, 0.0142], ["C", 0.8317, 0.5019, 0.0128], ["C", 0.0013, 0.8347, 0.0128], ["C", 0.9996, 0.3319, 0.0145], ["Si", 0.1669, 0.6665, 0.0547], ["Si", 0.3333, 0.0004, 0.0544], ["Si", 0.167, 0.167, 0.0545], ["Si", 0.3335, 0.5003, 0.0549], ["Si", 0.5006, 0.8337, 0.0546], ["Si", 0.4995, 0.3329, 0.0551], ["Si", 0.6679, 0.6676, 0.0546], ["Si", 0.8333, 0.9999, 0.0543], ["Si", 0.6666, 0.1662, 0.055], ["Si", 0.8328, 0.5009, 0.0545], ["Si", 0.9998, 0.8333, 0.0542], ["Si", 0.9998, 0.3325, 0.055], ["C", 0.1667, 0.5, 0.0684], ["C", 0.3333, 0.8333, 0.0684], ["C", 0.1667, 1.0, 0.0684], ["C", 0.3333, 0.3333, 0.0684], ["C", 0.5, 0.6667, 0.0684], ["C", 0.5, 0.1667, 0.0684], ["C", 0.6667, 0.5, 0.0684], ["C", 0.8333, 0.8333, 0.0684], ["C", 0.6667, 1.0, 0.0684], ["C", 0.8333, 0.3333, 0.0684], ["C", 0.0, 0.6667, 0.0684], ["C", 0.0, 0.1667, 0.0684], ["Si", 0.1667, 0.5, 0.1096], ["Si", 0.3333, 0.8333, 0.1096], ["Si", 0.1667, 1.0, 0.1096], ["Si", 0.3333, 0.3333, 0.1096], ["Si", 0.5, 0.6667, 0.1096], ["Si", 0.5, 0.1667, 0.1096], ["Si", 0.6667, 0.5, 0.1096], ["Si", 0.8333, 0.8333, 0.1096], ["Si", 0.6667, 1.0, 0.1096], ["Si", 0.8333, 0.3333, 0.1096], ["Si", 0.0, 0.6667, 0.1096], ["Si", 0.0, 0.1667, 0.1096], ["C", 0.1667, 0.6667, 0.1233], ["C", 0.3333, 0.0, 0.1233], ["C", 0.1667, 0.1667, 0.1233], ["C", 0.3333, 0.5, 0.1233], ["C", 0.5, 0.8333, 0.1233], ["C", 0.5, 0.3333, 0.1233], ["C", 0.6667, 0.6667, 0.1233], ["C", 0.8333, 0.0, 0.1233], ["C", 0.6667, 0.1667, 0.1233], ["C", 0.8333, 0.5, 0.1233], ["C", 0.0, 0.8333, 0.1233], ["C", 0.0, 0.3333, 0.1233], ["Si", 0.1667, 0.6667, 0.1644], ["Si", 0.3333, 0.0, 0.1644], ["Si", 0.1667, 0.1667, 0.1644], ["Si", 0.3333, 0.5, 0.1644], ["Si", 0.5, 0.8333, 0.1644], ["Si", 0.5, 0.3333, 0.1644], ["Si", 0.6667, 0.6667, 0.1644], ["Si", 0.8333, 0.0, 0.1644], ["Si", 0.6667, 0.1667, 0.1644], ["Si", 0.8333, 0.5, 0.1644], ["Si", 0.0, 0.8333, 0.1644], ["Si", 0.0, 0.3333, 0.1644], ["C", 1.0, 0.5, 0.178], ["C", 0.1667, 0.8333, 0.178], ["C", 0.0, 0.0, 0.178], ["C", 0.1667, 0.3333, 0.178], ["C", 0.3333, 0.6667, 0.178], ["C", 0.3333, 0.1667, 0.178], ["C", 0.5, 0.5, 0.178], ["C", 0.6667, 0.8333, 0.178], ["C", 0.5, 1.0, 0.178], ["C", 0.6667, 0.3333, 0.178], ["C", 0.8333, 0.6667, 0.178], ["C", 0.8333, 0.1667, 0.178], ["Si", 1.0, 0.5, 0.2192], ["Si", 0.1667, 0.8333, 0.2192], ["Si", 0.0, 0.0, 0.2192], ["Si", 0.1667, 0.3333, 0.2192], ["Si", 0.3333, 0.6667, 0.2192], ["Si", 0.3333, 0.1667, 0.2192], ["Si", 0.5, 0.5, 0.2192], ["Si", 0.6667, 0.8333, 0.2192], ["Si", 0.5, 1.0, 0.2192], ["Si", 0.6667, 0.3333, 0.2192], ["Si", 0.8333, 0.6667, 0.2192], ["Si", 0.8333, 0.1667, 0.2192], ["C", 0.1667, 0.6667, 0.2329], ["C", 0.3333, 0.0, 0.2329], ["C", 0.1667, 0.1667, 0.2329], ["C", 0.3333, 0.5, 0.2329], ["C", 0.5, 0.8333, 0.2329], ["C", 0.5, 0.3333, 0.2329], ["C", 0.6667, 0.6667, 0.2329], ["C", 0.8333, 0.0, 0.2329], ["C", 0.6667, 0.1667, 0.2329], ["C", 0.8333, 0.5, 0.2329], ["C", 0.0, 0.8333, 0.2329], ["C", 0.0, 0.3333, 0.2329], ["H", 0.1667, 0.6667, 0.2562], ["H", 0.3333, 0.0, 0.2562], ["H", 0.1667, 0.1667, 0.2562], ["H", 0.3333, 0.5, 0.2562], ["H", 0.5, 0.8333, 0.2562], ["H", 0.5, 0.3333, 0.2562], ["H", 0.6667, 0.6667, 0.2562], ["H", 0.8333, 0.0, 0.2562], ["H", 0.6667, 0.1667, 0.2562], ["H", 0.8333, 0.5, 0.2562], ["H", 0.0, 0.8333, 0.2562], ["H", 0.0, 0.3333, 0.2562], ["Ga", 0.1353, 0.4768, 0.7208], ["Ga", 0.2866, 0.856, 0.8228], ["Ga", 0.6921, 0.7213, 0.7894], ["O", 0.2772, 0.7159, 0.7929], ["O", 0.1519, 0.9789, 0.6787], ["O", 0.3462, 0.3148, 0.6834], ["O", 0.3096, 0.3964, 0.8057], ["O", 0.6382, 0.6781, 0.8296], ["O", 0.392, 0.0598, 0.7506], ["O", 0.3484, 0.6703, 0.9637], ["N", 0.8266, 0.1701, 0.962], ["N", 0.5192, 0.501, 0.6338], ["O", 0.9346, 0.4884, 0.795], ["Ga", 0.9543, 0.1282, 0.9427], ["Ga", 0.5036, 0.3387, 0.6527], ["Ga", 0.7637, 0.2838, 0.8544], ["Ga", 0.7466, 0.7656, 0.8622], ["O", 0.409, 0.0546, 0.814], ["O", 0.9909, 0.1695, 0.6805], ["O", 0.8534, 0.9145, 0.7946], ["Ga", 0.0878, 0.8829, 0.8795], ["O", 0.9737, 0.3218, 0.7323], ["Ga", 0.0037, 0.4224, 0.8964], ["In", 0.3973, 0.145, 0.8786], ["Ga", 0.5118, 0.8351, 0.9454], ["O", 0.6503, 0.3106, 0.9656], ["O", 0.7605, 0.9527, 0.8613], ["O", 0.6383, 0.0076, 0.7808], ["Ga", 0.2965, 0.7802, 0.8972], ["O", 0.5077, 0.6894, 0.7825], ["O", 0.3111, 0.8581, 0.6855], ["O", 0.3472, 0.1788, 0.963], ["O", 0.2167, 0.8233, 0.8629], ["O", 0.6547, 0.3101, 0.6323], ["Ga", 0.2943, 0.3626, 0.8486], ["Ga", 0.5387, 0.0114, 0.7468], ["Ga", 0.4175, 0.4728, 0.7088], ["O", 0.1467, 0.3213, 0.6324], ["O", 0.1881, 0.1178, 0.7878], ["O", 0.5159, 0.5022, 0.966], ["O", 0.9531, 0.2188, 0.7859], ["Ga", 0.831, 0.4923, 0.6913], ["N", 0.678, 0.6477, 0.8975], ["O", 0.6641, 0.8293, 0.9627], ["O", 0.7209, 0.2435, 0.815], ["O", 0.8222, 0.1549, 0.6319], ["Ga", 0.7739, 0.4859, 0.8141], ["O", 0.6823, 0.1859, 0.7331], ["O", 0.6726, 0.8316, 0.6324], ["O", 0.701, 0.0297, 0.6807], ["O", 0.9916, 0.4849, 0.9662], ["Ga", 0.8261, 0.9933, 0.6541], ["Ga", 0.6684, 0.6529, 0.6546], ["O", 0.1638, 0.8497, 0.632], ["N", 0.4884, 0.8034, 0.9039], ["O", 0.0822, 0.8403, 0.7419], ["O", 0.834, 0.4953, 0.7348], ["O", 0.1707, 0.8253, 0.9639], ["O", 0.8409, 0.6813, 0.6324], ["O", 0.5142, 0.6513, 0.6894], ["O", 0.1078, 0.2091, 0.8404], ["O", 0.31, 0.5103, 0.7366], ["Ga", 0.8268, 0.0391, 0.7724], ["O", 0.6231, 0.4073, 0.786], ["O", 0.8419, 0.325, 0.6797], ["O", 0.7514, 0.453, 0.8544], ["O", 0.9362, 0.3062, 0.864], ["O", 0.4826, 0.8754, 0.8373], ["In", 0.4135, 0.2532, 0.8014], ["Ga", 0.8139, 0.3265, 0.9476], ["Ga", 0.4762, 0.6112, 0.8939], ["In", 0.0189, 0.6568, 0.9386], ["O", 0.9756, 0.7777, 0.9094], ["O", 0.4918, 0.8347, 0.732], ["Ga", 0.327, 0.9968, 0.6546], ["In", 0.3584, 0.7007, 0.6721], ["In", 0.6858, 0.821, 0.7144], ["O", 0.6011, 0.122, 0.8699], ["O", 0.3442, 0.1635, 0.6325], ["N", 0.1599, 0.5971, 0.9131], ["N", 0.5144, 0.2923, 0.9132], ["O", 0.4997, 0.9934, 0.9629], ["O", 0.5028, 0.4016, 0.7342], ["O", 0.8699, 0.9769, 0.9146], ["O", 0.8247, 0.0194, 0.7333], ["O", 0.3322, 0.6702, 0.6305], ["O", 0.0387, 0.2746, 0.913], ["Ga", 0.1426, 0.79, 0.7075], ["O", 0.8118, 0.8258, 0.6776], ["O", 0.1724, 0.6567, 0.7352], ["Ga", 0.6832, 0.5129, 0.749], ["In", 0.4389, 0.2048, 0.7153], ["O", 0.4979, 0.1637, 0.6761], ["Ga", 0.1937, 0.0248, 0.7546], ["Ga", 0.3699, 0.6873, 0.7576], ["O", 0.8408, 0.6695, 0.7973], ["Ga", 0.1205, 0.2434, 0.8005], ["N", 0.846, 0.4382, 0.9136], ["Ga", 0.4254, 0.361, 0.9397], ["Ga", 0.2247, 0.498, 0.9393], ["Ga", 0.4567, 0.1184, 0.9398], ["Ga", 0.9954, 0.8263, 0.6553], ["O", 0.2152, 0.1518, 0.7262], ["O", 0.9855, 0.6798, 0.6841], ["O", 0.663, 0.4888, 0.6808], ["O", 0.9939, 0.4855, 0.6322], ["Ga", 0.5803, 0.0527, 0.8153], ["O", 0.0028, 0.0106, 0.9641], ["O", 0.9805, 0.9834, 0.6329], ["In", 0.9787, 0.1189, 0.8772], ["O", 0.84, 0.6826, 0.9614], ["In", 0.836, 0.3228, 0.7653], ["In", 0.0604, 0.6769, 0.7722], ["Ga", 0.8236, 0.7941, 0.9292], ["Ga", 0.6956, 0.4652, 0.8976], ["Ga", 0.6652, 0.162, 0.6553], ["O", 0.4953, 0.0045, 0.6331], ["O", 0.4217, 0.2911, 0.8463], ["Ga", 0.0308, 0.3653, 0.6547], ["O", 0.3555, 0.4634, 0.9191], ["N", 0.3445, 0.5446, 0.8625], ["Ga", 0.5938, 0.9444, 0.8742], ["O", 0.3568, 0.9769, 0.9103], ["O", 0.1713, 0.4969, 0.6823], ["O", 0.1286, 0.8464, 0.8033], ["O", 0.942, 0.8423, 0.8518], ["O", 0.1718, 0.3444, 0.9649], ["Ga", 0.1523, 0.1514, 0.6878], ["In", 0.4194, 0.6473, 0.823], ["Ga", 0.8395, 0.1742, 0.707], ["O", 0.7103, 0.6966, 0.7482], ["O", 0.1716, 0.0768, 0.883], ["Ga", 0.9702, 0.8558, 0.8127]]}, "definitions": "The barrier for holes is the channel's valence edge less the insulator's, and that for electrons is the insulator's conduction edge less the channel's. By our own rule, the glass's valence edge passes over one filled level for every 20 anions, which in oxides usually puts it 0.2 to 0.7 eV under the highest, and with nitrogen can put it further. Its conduction edge passes over up to as many empty levels that are spread over fewer than ten atoms.", "run_times": ["r²SCAN and HSE06 on the channel's crystal (8 atoms): 8 s on 16 vCPUs (Intel Xeon).", "melt, quench and vibrations of the glass with PET-MAD, 6 runs (124 atoms): 2,770 to 3,298 s each on 4 vCPUs (AMD EPYC).", "r²SCAN relaxation of the glass in the DFT code, 6 runs (124 atoms): 160 to 546 s each on 16 vCPUs (AMD EPYC, Intel Xeon).", "levels of the glass in the DFT code, once with HSE06 and twice with dielectric-dependent PBE0, 6 runs (124 atoms): 528 to 2,396 s each on 16 vCPUs (AMD EPYC, Intel Xeon).", "melt and quench of the insulator on the channel with PET-MAD, 10 runs (301 atoms): 838 to 1,819 s each on 16 vCPUs (AMD EPYC, Intel Xeon).", "r²SCAN relaxation of the stack in the DFT code, 10 runs (397 atoms): 209 to 415 s each on 16 vCPUs (AMD EPYC, Intel Xeon)."]}